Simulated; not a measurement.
{"formula": "GaAlTe2", "space_group": "P-6m2", "property": "Bader charges", "method": {"name": "r²SCAN+rVV10, with Bader's analysis of the density", "program": "our DFT code", "known_error": "In our tests on over 100 crystals, our DFT code's and VASP's mean charges of an element differed by 0.01 e in the median, and by about 0.3 e at most, in perchlorates, where our DFT code's match a calculation with all the electrons."}, "notes": ["Sites are numbered by element in the order of the structure's list, and are given only where an element's atoms differ by 0.05 e or more.", "A Bader charge is not an oxidation state: in a salt it's usually smaller, and in an alloy it also counts how the atoms share the space.", "Our own script averages the atoms' charges, and gives any maximum of the density on a bond between two like atoms of a non-metal or metalloid to those atoms.", "The values leave out spin–orbit coupling.", "The remaining notes are on the crystal's structure and ground state.", "Without spin–orbit coupling, a narrow gap in r²SCAN+rVV10 of a compound of Sb, Te, Hg or Tl can be too wide as well as too narrow."], "caution": "Some of these results are doubtful; see the notes after them.", "structure": {"cell": {"a": 4.076, "c": 17.142}, "sites": [["Ga", "2g", 0, 0, 0.0708], ["Al", "2h", "1/3", "2/3", 0.4253], ["Te", "2g", 0, 0, 0.3513], ["Te", "2i", "2/3", "1/3", 0.144]], "relaxed_in": "r²SCAN+rVV10", "starting_structure": "a calculated one, made by putting other elements into a structure from the Materials Project or the Crystallography Open Database and relaxing it with the learned potential PET-OMat"}, "values": {"mean_charges_e": {"Ga": 0.49, "Al": null, "Te": -0.92}, "charges_of_unlike_sites_e": {"Te1": -1.34, "Te2": -0.49}, "mean_basin_volumes_Å3": {"Ga": 20.0, "Al": 11.7, "Te": 44.2}, "electrons_outside_the_atoms_per_formula_unit": null}, "ground_state": {"method": "r²SCAN+rVV10", "program": "our DFT code", "energy_above_hull_meV_per_atom": 14, "magnetic_order": "none"}, "notes_on_the_results": {"notes": ["The density has maxima away from the nuclei, whose 0.35 electrons per formula unit belong to no atom.", "Some are so faint that a small change of the density could remove them. Al has +1.68 e with them and about +1.34 without, so its charge is not settled.", "The basins leave out 3% of the cell, where the density is under 0.001 electrons per bohr³ or belongs to no atom.", "The remaining notes are on the crystal's structure and ground state.", "The crystal lies 14 meV per atom above another structure of this formula, one from our own calculations in space group Cm."]}, "run_times": {"this_property": ["Our DFT code, r²SCAN+rVV10 single point with Bader charges (8 atoms, 243 k-points): 26 s on 4 vCPUs (AMD EPYC)."]}}